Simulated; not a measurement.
{"formula": "MgPd7As2Te2", "space_group": "I4/mmm", "property": "orbital make-up of the electronic states", "method": {"name": "r²SCAN, with Löwdin's projections of the states", "program": "our DFT code", "known_error": "In our tests on 61 crystals, our DFT code and VASP agreed within 0.05 eV on a centre and 1 point on a share nine times in ten, but another choice of orbitals often changes a share by 10 to 60% of itself, and typically moves a centre by 0.1 eV, or by 0.3 for an early metal's d and 0.7 for a metal's p."}, "notes": ["Our DFT code projects the states on free atoms' orbitals, made orthogonal by Löwdin's method, and our own script averages over energy, so counts and shares are approximate.", "A shell's centre is the mean energy of the middle 80% of its filled states, over all its element's atoms, and its marks are the means around their 10% and 90% points. Its count includes its share of the bonds, so a formally empty shell has one too.", "Energies are from the Fermi level, and states are counted down to −12 eV, or −17 for As 4s, As 4p, Te 5s and Te 5p. A shell may have gaps between its marks, so its centre is a mean and needn't be a level. Weight in a distant band can pull a mark far out, and the centre too.", "Densities of states are of both spins, and are converged to about 5%, except beside narrow peaks and in dips. Those at the Fermi level are averaged over about 0.1 eV, so beside a steep edge they take in its tail.", "The rest of the states lies in shells that aren't named, such as most elements' outer s, or in no orbital, as between the atoms. Most metals' empty p shells aren't projected on, so their neighbours' counts and shares take in part of that weight.", "These states are calculated without spin–orbit coupling, which would split Te 5p."], "values": {"filled_shells": {"Pd 4d": {"electrons_per_atom": 9.3, "centre_eV": -3.1, "lower_mark_eV": -5.0, "upper_mark_eV": -1.4}, "As 4s": {"electrons_per_atom": 1.7, "centre_eV": -11.37, "lower_mark_eV": -12.2, "upper_mark_eV": -4.6}, "As 4p": {"electrons_per_atom": 3.4, "centre_eV": -3.72, "lower_mark_eV": -5.8, "upper_mark_eV": -0.7}, "Te 5s": {"electrons_per_atom": 1.8, "centre_eV": -11.58, "lower_mark_eV": -12.6, "upper_mark_eV": -6.3}, "Te 5p": {"electrons_per_atom": 4.1, "centre_eV": -3.38, "lower_mark_eV": -5.6, "upper_mark_eV": -0.7}}, "states_at_the_fermi_level_per_eV_per_atom": 0.41, "mean_states_per_eV_per_atom_in_ranges_from_the_fermi_level": {"−1.5 to 0 eV": 0.68, "−0.3 to 0 eV": 0.47, "0 to 0.3 eV": 0.37, "0 to 1.5 eV": 0.41}, "shares_at_the_fermi_level_percent": {"Pd 4d": 31, "Te 5p": 22, "As 4p": 22, "As 4s": 2, "Te 5s": 1, "the rest": 22}, "states_at_the_fermi_level_per_eV_per_atom_of_its_element": {"Pd 4d": 0.22, "As 4s": 0.038, "As 4p": 0.54, "Te 5s": 0.029, "Te 5p": 0.54}}, "structure": {"cell": {"a": 3.946, "c": 29.353}, "sites": [["Mg", "2a", 0, 0, 0], ["Pd", "2b", 0, 0, 0.5], ["Pd", "4e", 0, 0, 0.2997], ["Pd", "8g", 0, 0.5, 0.0685], ["As", "4e", 0, 0, 0.3828], ["Te", "4e", 0, 0, 0.2076]], "relaxed_in": "r²SCAN", "starting_structure": "a calculated one from the Alexandria database"}, "ground_state": {"method": "r²SCAN", "program": "our DFT code", "energy_above_hull_meV_per_atom": 74, "magnetic_order": "none"}, "notes_on_the_results": {"notes": ["Within 1.5 eV of the Fermi level the density of states, per eV and atom and averaged over about 0.1 eV, is highest (1.22) at the lower end of that range. Within 1.5 eV of the Fermi level it is lowest (0.31) at +0.35 eV."]}, "run_times": {"this_property": ["Our DFT code, r²SCAN single point with density of states (12 atoms, 9×9×9 k-mesh, 17×17×17 k-mesh for the density of states): 2.0 min on 16 vCPUs (Intel Xeon)."]}}